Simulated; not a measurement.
{"formula": "CdS", "space_group": "P6_3mc", "property": "the optical frequencies, with the atoms that move in each", "method": {"name": "lattice dynamics at Γ, starting from the crystal as relaxed in B3LYP", "program": "our DFT code", "run_in": "B3LYP", "as_run": ["Our DFT code calculated the vibrations at Γ by perturbation theory in B3LYP, for the relaxed crystal."], "in_general": "The harmonic frequencies at the zone centre of the primitive cell are calculated in the ground state's own method and magnetic order, for a metal or an insulator. They leave out the longitudinal shift, anharmonicity and the rest of the zone, so they can't show that a crystal is stable. Against 15 or more crystals' measurements, r²SCAN's and HSE06's highest frequency was typically 2 or 3% off, more if soft. Our DFT code gives the force constants, or VASP the forces on displaced atoms, from which our own scripts take them. The scripts impose the crystal's symmetry and the acoustic sum rule, and find the modes."}, "notes": ["Our DFT code calculated the vibrations at Γ by perturbation theory in B3LYP, for the relaxed crystal."], "structure": {"cell": {"a": 4.227, "c": 6.885}, "sites": [["Cd", "2b", "1/3", "2/3", 0], ["S", "2b", "1/3", "2/3", 0.3763]], "relaxed_in": "B3LYP", "starting_structure": "a measured one from the Crystallography Open Database"}, "values": {"lowest_optical_vibration_at_Γ_in_cm⁻¹": 48, "highest_vibration_at_Γ_without_the_longitudinal_shift_in_cm⁻¹": 285}, "notes_on_the_results": {"notes": ["Optical vibrations at Γ in cm⁻¹, each with the element that has the largest share of its kinetic energy: 48 (×2, 85% Cd), 132 (98% Cd), 210 (78% S), 217 (×2, 78% S), 229 (×2, 85% S), 285 (98% S). In a polar crystal these are the transverse frequencies.", "Each element's frequency in cm⁻¹, if one of its atoms moved in every primitive cell, all in step, with the other atoms held, as a root mean square over sites and directions: Cd 107 and S 215. The root mean square of all the frequencies at Γ, with the three acoustic ones as zero, is 170 cm⁻¹."]}, "run_times": {"this_calculation": ["Our DFT code, B3LYP DFPT Γ-point phonons with their ground state (4 atoms, 196 k-points): 2.0 min on 32 vCPUs (Intel Xeon)."]}}